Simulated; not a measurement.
{"formula": "Ir2HfAl", "space_group": "I4/mmm", "property": "Bader charges", "method": {"name": "r²SCAN, with Bader's analysis of the density", "program": "our DFT code", "known_error": "In our tests on over 100 crystals, our DFT code's and VASP's mean charges of an element differed by 0.01 e in the median, and by about 0.3 e at most, in perchlorates, where our DFT code's match a calculation with all the electrons."}, "notes": ["A Bader charge is not an oxidation state: in a salt it's usually smaller, and in an alloy it also counts how the atoms share the space.", "Our own script averages the atoms' charges, and gives any maximum of the density on a bond between two like atoms of a non-metal or metalloid to those atoms.", "Electrons between the atoms, as in an electride, count as an atom's unless the density has a maximum there.", "The values leave out spin–orbit coupling."], "values": {"mean_charges_e": {"Ir": -1.89, "Hf": 1.83, "Al": 1.96}, "mean_basin_volumes_Å3": {"Ir": 22.5, "Hf": 11.3, "Al": 5.9}}, "structure": {"cell": {"a": 4.226, "c": 6.963}, "sites": [["Ir", "4d", 0, 0.5, 0.25], ["Hf", "2a", 0, 0, 0], ["Al", "2b", 0, 0, 0.5]], "relaxed_in": "r²SCAN", "starting_structure": "a calculated one from the Open Quantum Materials Database"}, "ground_state": {"method": "r²SCAN", "program": "our DFT code", "energy_above_hull_meV_per_atom": 0, "magnetic_order": "none"}, "run_times": {"this_property": ["Our DFT code, r²SCAN single point with Bader charges (4 atoms, 3,456 k-points): 23 s on 4 vCPUs (AMD EPYC)."]}}